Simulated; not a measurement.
{"formula": "CaAl9ZrO15(BO3)", "space_group": "P6_3/m", "property": "vacancy", "of": {"defect": "B vacancy", "charge": 0}, "method": {"name": "r²SCAN supercell, relaxed in a fixed cell", "program": "dft", "known_error": "In 25 pure metals the vacancy's energy was 0.3 eV from the measured one on average and up to 1.1 eV off, and five vacancies other than O's in compounds with a gap were 0.2 to 1.1 eV too low; no alloy or metallic compound was checked, and of magnetic compounds only two oxides, whose O vacancies were 0.3 and 0.9 eV too high."}, "notes": ["It is in a supercell of 120 atoms that repeats every 8.7 Å.", "In the compound the chemical potential of B is at most its element's, and wherever it is lower, the vacancy costs less by as much.", "Only the neutral defect was calculated, though in a crystal with a gap a charged one may cost less.", "The remaining notes are on the crystal's structure and ground state.", "The gap in r²SCAN is typically 20 to 30% too narrow, by our tests."], "caution": "Some of these results are doubtful; see the notes after them.", "values": {"formation_energy_with_its_atom_put_in_its_element_eV": 10.12, "the_same_with_no_atom_moved_eV": 11.41, "element_as": "α-rhombohedral B (space group R-3m)", "change_of_net_moment_muB": 1.0}, "structure": {"cell": {"a": 8.723, "c": 8.463}, "sites": [["Ca", "2b", 0, 0, 0], ["Al", "6h", 0.005, 0.3371, 0.25], ["Al", "12i", 0.0182, 0.3614, 0.5782], ["Zr", "2c", "1/3", "2/3", 0.25], ["B", "2d", "2/3", "1/3", 0.25], ["O", "6h", 0.1098, 0.781, 0.25], ["O", "6h", 0.5525, 0.3987, 0.25], ["O", "12i", 0.1071, 0.8071, 0.5821], ["O", "12i", 0.118, 0.5229, 0.0927]], "relaxed_in": "r²SCAN", "starting_structure": "a calculated one from the Materials Project"}, "ground_state": {"method": "r²SCAN", "program": "dft", "energy_above_hull_meV_per_atom": 0, "magnetic_order": "none"}, "notes_on_the_results": {"notes": ["Relaxing moves the nearest atoms: 3 O by between 0.74 Å inwards and 0.19 Å outwards. The distances that shorten by 0.4 Å or more, to under 3.6 Å, are 1 O–O from 2.38 to 1.41 Å, 2 Al–O from 3.56 to 2.88 Å, 1 Al–O from 4.24 to 3.34 Å, 2 Al–O from 4.12 to 3.58 Å and 2 O–O from 3.90 to 3.34 Å.", "The crystal's gap in r²SCAN is 5.46 eV, and the vacancy leaves 3.0 electrons in it, about 0.6 eV above the valence band (from 0.3 to 0.8 eV in this cell), and 1.0 electrons in it, about 1.0 eV above the valence band, and 1.0 empty states in it, about 2.4 eV above the valence band.", "Many real oxides, nitrides and halides trap a hole on one or two anions beside a cation's vacancy, and a functional without exact exchange tends to spread it. So such a vacancy's empty levels may lie much deeper in the gap, and nothing here shows that it is a shallow acceptor.", "A learned potential (PET-OMat) gave DFT its first guess. It finds the crystal itself ready to distort, which may be its own error, so it didn't look for other minima, and one may be lower. Two further starting structures for DFT had a new bond between two of the vacancy's anions, or one anion moved into the empty site. One of the first kind gave the lowest form. Also relaxed: the same site from its first guess, 0.60 eV higher (its largest move is O's 0.20 Å).", "The remaining notes are on the crystal's structure and ground state.", "The crystal's relaxation began in space group P6_3 with 60 atoms in the primitive cell, and ended within 0.03 Å of the higher symmetry of space group P6_3/m."]}, "run_times": {"this_property": ["The learned potential PET-OMat, relaxations of a supercell with a vacancy (119 atoms, 1 defect position): 71 s on 16 vCPUs (Intel Xeon).", "r²SCAN relaxation in a fixed cell, 8 runs (18 k-points): from 38 s (120 atoms, 5 steps) to 3.1 min (119 atoms, spin-polarised, 7 steps) on 16 vCPUs (AMD EPYC), summing to 16 min.", "r²SCAN single point, 10 runs: from 10 s (60 atoms, 36 k-points) to 1.9 min (119 atoms, 18 k-points, spin-polarised) on 16 vCPUs (AMD EPYC), summing to 13 min.", "Together these used 8.1 vCPU-hours.", "Its runs, timed or not, include those on the perfect crystal, but not any shared ones behind its element's energy."]}}